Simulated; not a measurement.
{"formula": "Ba2RhPt3Ga4", "space_group": "P-4m2", "property": "orbital make-up of the electronic states", "method": {"name": "r²SCAN, with Löwdin's projections of the states", "program": "our DFT code", "known_error": "In our tests on 61 crystals, our DFT code and VASP agreed within 0.05 eV on a centre and 1 point on a share nine times in ten, but another choice of orbitals often changes a share by 10 to 60% of itself, and typically moves a centre by 0.1 eV, or by 0.3 for an early metal's d and 0.7 for a metal's p."}, "notes": ["Our DFT code projects the states on free atoms' orbitals, made orthogonal by Löwdin's method, and our own script averages over energy, so counts and shares are approximate.", "A shell's centre is the mean energy of the middle 80% of its filled states, over all its element's atoms, and its marks are the means around their 10% and 90% points. Its count includes its share of the bonds, so a formally empty shell has one too.", "Energies are from the Fermi level, and states are counted down to −12 eV, or −17 for Ba 5p, Ga 4s and Ga 4p. A shell may have gaps between its marks, so its centre is a mean and needn't be a level. Weight in a distant band can pull a mark far out, and the centre too.", "Densities of states are of both spins, and are converged to about 5%, except beside narrow peaks and in dips. Those at the Fermi level are averaged over about 0.1 eV, so beside a steep edge they take in its tail.", "The rest of the states lies in shells that aren't named, such as most elements' outer s, or in no orbital, as between the atoms. Most metals' empty p shells aren't projected on, so their neighbours' counts and shares take in part of that weight.", "The empty d shell of Ba is projected on for the shares, and not for the counts.", "The d shell of Ba is wide enough to take in part of the neighbours' states, so its weight at the Fermi level can be too high.", "These states are calculated without spin–orbit coupling, which would split Ba 5p and Pt 5d."], "values": {"filled_shells": {"Ba 5p": {"electrons_per_atom": 5.9, "centre_eV": -13.26, "lower_mark_eV": -13.5, "upper_mark_eV": -11.7}, "Rh 4d": {"electrons_per_atom": 8.5, "centre_eV": -2.3, "lower_mark_eV": -4.2, "upper_mark_eV": -1.3}, "Pt 5d": {"electrons_per_atom": 9.1, "centre_eV": -3.45, "lower_mark_eV": -4.9, "upper_mark_eV": -2.1}, "Ga 4s": {"electrons_per_atom": 1.4, "centre_eV": -6.45, "lower_mark_eV": -8.6, "upper_mark_eV": -1.4}, "Ga 4p": {"electrons_per_atom": 2.2, "centre_eV": -3.27, "lower_mark_eV": -7.8, "upper_mark_eV": -0.5}}, "states_at_the_fermi_level_per_eV_per_atom": 0.38, "mean_states_per_eV_per_atom_in_ranges_from_the_fermi_level": {"−1.5 to 0 eV": 0.37, "−0.3 to 0 eV": 0.39, "0 to 0.3 eV": 0.44, "0 to 1.5 eV": 0.52}, "shares_at_the_fermi_level_percent": {"Ga 4p": 40, "Ba 5d": 20, "Pt 5d": 17, "Ga 4s": 8, "Rh 4d": 7, "the rest": 9}, "states_at_the_fermi_level_per_eV_per_atom_of_its_element": {"Ba 5d": 0.38, "Rh 4d": 0.26, "Pt 5d": 0.21, "Ga 4s": 0.078, "Ga 4p": 0.38}}, "structure": {"cell": {"a": 4.415, "c": 10.612}, "sites": [["Ba", "2g", 0, 0.5, 0.246], ["Rh", "1a", 0, 0, 0], ["Pt", "1b", 0.5, 0.5, 0], ["Pt", "2g", 0, 0.5, 0.626], ["Ga", "1c", 0.5, 0.5, 0.5], ["Ga", "1d", 0, 0, 0.5], ["Ga", "2g", 0, 0.5, 0.8819]], "relaxed_in": "r²SCAN", "starting_structure": "a calculated one from the Alexandria database"}, "ground_state": {"method": "r²SCAN", "program": "our DFT code", "energy_above_hull_meV_per_atom": 40, "magnetic_order": "none"}, "notes_on_the_results": {"notes": ["Within 1.5 eV of the Fermi level the density of states, per eV and atom and averaged over about 0.1 eV, is highest (0.73) at +0.40 eV. Within 1.5 eV of the Fermi level it is lowest (0.30) at −1.15 eV."]}, "run_times": {"this_property": ["Our DFT code, r²SCAN single point with density of states, 2 runs (10 atoms, 256 k-points, 1,575-point k-mesh for the density of states): 34 to 35 s each on 16 vCPUs (AMD EPYC).", "Of these, the runs added for the analysis of the shells (methods run: r²SCAN) used 9.1 vCPU-minutes.", "Of these, the runs added for the analysis of the Fermi level (methods run: r²SCAN) used 9.3 vCPU-minutes.", "A calculation may also rest on runs that weren't added for it."]}}